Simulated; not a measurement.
{"formula": "Rb2Cd(SeO3)2", "space_group": "R-3m", "property": "point defect", "of": {"defect": "Li on Cd's site"}, "method": {"name": "HSE06 supercell at one k-point, with the atoms held where r²SCAN left them after a search in PBEsol, and corrected for its size", "program": "VASP 6.6.1, with our DFT code for the band gap and the permittivities, and pydefect 0.10.1 for the correction", "known_error": "Only two deep acceptors' levels were checked, which were 0.06 and 0.13 eV deeper than measured; it binds localised holes less deeply than our study in r²SCAN, by up to 2 eV in the widest gaps."}, "notes": ["Charges from +3 to −1 were calculated, in a supercell of 66 atoms whose images lie 11.0 Å apart. There, at one mean-value k-point, away from Γ, VASP relaxed 15 defect structures with PBEsol, and then, with r²SCAN, the best at each charge that the defect held. A relaxation stops, often at its first step in the second functional, once it is predicted to gain under 4 meV more in the first or 8 meV in the second, and that gain is counted. One that runs out of steps may have up to 50 meV left. The size correction (after Kumagai and Oba) uses a static permittivity of 5.0 to 9.0 by axis.", "Only the nearest neighbours are listed, so longer bonds may be left out.", "The remaining notes are on the crystal's structure and ground state.", "The gap in r²SCAN is typically 20 to 30% too narrow, by our tests."], "caution": "Some of these results are doubtful; see the notes after them.", "structure": {"cell": {"a": 5.756, "c": 19.718}, "sites": [["Rb", "6c", 0, 0, 0.1968], ["Cd", "3a", 0, 0, 0], ["Se", "6c", 0, 0, 0.3732], ["O", "18h", 0.1546, 0.8454, 0.5903]], "relaxed_in": "r²SCAN", "starting_structure": "a measured one from the Crystallography Open Database"}, "values": {"host_band_gap_eV": 5.45, "stable_charges": [0, -1], "further_charges_may_be_stable": true, "transition_levels": [{"charges": "0/-1", "above_valence_band_eV": null, "below_conduction_band_eV": null}]}, "ground_state": {"method": "r²SCAN", "program": "our DFT code", "energy_above_hull_meV_per_atom": 0, "magnetic_order": "none"}, "notes_on_the_results": {"notes": ["VASP then ran HSE06 on two of the defect's structures and on the perfect cell, with the atoms held. Those are the states that were stable in r²SCAN or might become so, and the hybrid hasn't tested any other charge. The valence-band top is the perfect cell's highest level, moved by r²SCAN's step from its k-point to the true top, and the gap of 5.4 eV is HSE06's by our DFT code.", "As the Fermi level rises through the gap, the defect's charge goes from 0 to −1. (0/−1) isn't settled: at a charge of 0, the study in r²SCAN, with self-interaction taken out, traps its hole, and the hybrid binds it less than that study does, and by under 0.6 eV if at all, on a structure from that study. It isn't known whether the defect can turn positive.", "Counting from the valence-band top, the study from r²SCAN's energies, in the same gap, has (0/−1) at 1.16 eV. That study's energy at a charge of 0 isn't plain r²SCAN's, whose self-interaction tends to spread a carrier. The trapped hole's energy is taken from its orbital, as calculated in the same structure without that carrier.", "At a charge of −1, it has 6 O at 2.28 to 2.32 Å, where Cd had 6 O at 2.33 Å.", "With self-interaction taken out, the study in r²SCAN traps a hole 1.16 eV from the valence-band top, at a charge of 0. Methods can differ by half an eV or more on such a carrier, even on one structure.", "These further numbers aren't settled. A state at a charge of 0 isn't counted, since a carrier is bound less than in r²SCAN with its self-interaction taken out. If it is counted, then by HSE06's own states, at 0 and −1, (0/−1) lies 0.31 eV above the valence-band top.", "No starting structure put a second hole into the first one's distortion, so a state with two may lie lower than any here, which would deepen its level or add one.", "HSE06 often makes so wide a gap too narrow, by a few tenths of an eV or, in the widest, by over 2 eV, so levels may lie further from one edge or both than is given, and one just inside the true gap may be missed."]}, "run_times": {"this_property": ["Our DFT code, r²SCAN single point (11 atoms, 4×4×4 k-mesh): 9 s on 4 vCPUs (Intel Xeon).", "Our DFT code, HSE06 single point with band energies (11 atoms, 36 k-points, bands at 3 k-points): 24 s on 16 vCPUs (Intel Xeon).", "Our DFT code, r²SCAN single point with band energies (11 atoms, 108 k-points, bands at 4 k-points): 11 s on 4 vCPUs (Intel Xeon).", "Our DFT code, r²SCAN DFPT Γ-point phonons, permittivity and Born charges with their ground state (11 atoms, 4×4×4 k-mesh, further k-points of its own for the field's response): 36 s on 16 vCPUs (Intel Xeon).", "pydefect, finite-size charge corrections, 20 runs: 2 to 5 s each on 4 vCPUs, summing to 50 s.", "Its runs, timed or not, include those on the perfect crystal, and the semilocal search for the defect's structures."]}}